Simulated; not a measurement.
{"formula": "SrZn2As2", "space_group": "P-3m1", "property": "point defect", "of": {"defect": "Al on Zn's site"}, "method": {"name": "r²SCAN supercell at one k-point, searched from several starting structures in PBEsol, corrected for its size, and set against HSE06's band edges", "program": "VASP 6.6.1, with our DFT code for the band edges and the permittivity, and pydefect 0.10.1 for the correction", "known_error": "Twenty donors' levels were 0.15 eV from measured ones on average, but the seven deeper than 0.1 eV were 0.4 off and the worst 1.4; formation energies were 0.5 eV off for Schottky and Frenkel pairs, nearly all in halides, and a like calculation of neutral oxygen vacancies was 0.8 eV off."}, "notes": ["Charges from +1 to −1 were calculated, in a supercell of 50 atoms whose images lie 10.3 Å apart. There, at one mean-value k-point, away from Γ, VASP relaxed ten defect structures with PBEsol, and then, with r²SCAN, the best at each charge that the defect held. A relaxation stops, often at its first step in the second functional, once it is predicted to gain under 4 meV more in the first or 8 meV in the second, and that gain is counted. One that runs out of steps may have up to 50 meV left. The size correction (after Kumagai and Oba) uses a static permittivity of 17 to 20 by axis.", "Only the nearest neighbours are listed, so longer bonds may be left out."], "caution": "Some of these results are doubtful; see the notes after them.", "values": {"host_band_gap_eV": 1.14, "stable_charges": [1, 0], "transition_levels": [{"charges": "+1/0", "above_valence_band_eV": 1.14, "below_conduction_band_eV": 0.01, "kind": "shallow donor"}], "formation_energy_with_fermi_level_at_valence_band_top_eV": {"+1": -0.34, "0": 0.8}, "formation_energy_with_fermi_level_in_mid_gap_eV": 0.23, "growth_for_these_energies": {"favours_the_defect": "most", "chemical_potentials_from_elements_at_0_K_eV": {"Al": -0.31, "Zn": -0.08}, "in_equilibrium_with": ["solid Sr₄Zn₅₁ from the Materials Project", "solid AlAs from the Materials Project", "solid Sr₃Al₂As₄ from the Materials Project"]}}, "structure": {"cell": {"a": 4.214, "c": 7.271}, "sites": [["Sr", "1a", 0, 0, 0], ["Zn", "2d", "1/3", "2/3", 0.3713], ["As", "2d", "1/3", "2/3", 0.7278]], "relaxed_in": "r²SCAN", "starting_structure": "a calculated one from the Materials Project"}, "ground_state": {"method": "r²SCAN", "program": "our DFT code", "energy_above_hull_meV_per_atom": 0, "magnetic_order": "none"}, "notes_on_the_results": {"notes": ["Aligned by the mean electrostatic potential, HSE06's valence-band top lies 0.19 eV below r²SCAN's, and its conduction-band bottom 0.24 eV above r²SCAN's, whose gap is 0.71 eV with the supercell's settings. Unless it is said below, a deep level stays put while those edges move, so its depth changes by that edge's shift.", "The level (+1/0) is shallow: no deeper state of its electron was found by a search that began in PBEsol, and a hydrogen-like model with a calculated band mass of 0.18 free-electron masses binds it by under 0.01 eV.", "At a charge of +1, it has 4 As at 2.48 to 2.51 Å and 3 Zn at 3.09 to 3.13 Å, where Zn had 4 As at 2.54 to 2.59 Å and 3 Zn at 3.07 Å.", "At a charge of −1 the extra electrons spread widely from each of the search's usual starting structures that settled in PBEsol, whose conduction band lies too low. So four distorted starting structures were relaxed again at a k-point where that band lies 0.09 eV higher. None gave a settled structure with those electrons localised in the gap. A DX centre isn't ruled out.", "With the Fermi level at the valence-band top, the formation energy is 3.29 eV at a charge of −1. By these runs that charge is never stable, and in a larger cell the defect may not keep it.", "With the Fermi level less than 0.34 eV above the valence-band top its energy is below zero, so it would form until it had pushed the Fermi level back.", "The remaining notes are on the crystal's structure and ground state.", "Learned potentials relaxed some other structures of this formula and put them higher, and DFT didn't calculate them, so one may still be lower.", "At its size, the gap in r²SCAN is typically 20 to 40% too narrow, by our tests, and can be under half the real one."]}, "run_times": {"this_property": ["Our DFT code, r²SCAN single point (5 atoms, 144 k-points): 5 s on 4 vCPUs (Intel Xeon 6975P-C).", "Our DFT code, HSE06 single point with band energies (5 atoms, 196 k-points, bands at 2 k-points): 94 s on 16 vCPUs (AMD EPYC 7R43).", "Our DFT code, r²SCAN single point with band energies (5 atoms, 196 k-points, bands at 4 k-points): 3 s on 4 vCPUs (Intel Xeon 6975P-C).", "Our DFT code, r²SCAN DFPT Γ-point phonons, permittivity and Born charges with their ground state (5 atoms, 375 k-points, further k-points of its own for the field's response): 43 s on 16 vCPUs (AMD EPYC).", "pydefect, finite-size charge corrections, 10 runs: 2 to 5 s each on 4 vCPUs, summing to 37 s.", "Its runs, timed or not, include those on the perfect crystal, and any on an element, but not those behind its hull of competing phases."]}}